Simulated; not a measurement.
{"formula": "PdAu15", "space_group": "P-6m2", "property": "optical response and colour of a metal", "method": {"name": "r²SCAN", "program": "dft", "known_error": "In our tests on 21 metals, its reflectance near 633 nm missed the measured one by 4 percentage points in the median, but by 19 to 28 in copper, TiN and AuAl₂, and in an earlier test by 38 in VN."}, "notes": ["The spectrum is that of independent particles, without local fields or spin–orbit coupling. The free electrons' damping isn't calculated, but taken as 0.1 eV. The transitions between bands are smeared by 0.1 eV, and their lifetimes, which would smooth peaks and dips, are left out.", "A reflectance is a flat surface's at normal incidence, and the colour is that of its mirror reflection in daylight. They and ε are means over polarisations. The film is free-standing and has that mean ε, and the sunlight is AM1.5G. The sphere is far smaller than the wavelength, and a value for a range is a mean over photon energy.", "r²SCAN puts the filled d bands of Au too high, so any transitions from them begin too low, in a true metal by some tenths of an eV.", "The lowest plasmon is taken as the first energy at which ε₁ rises through zero with an ε₂ under 2, or under 5 if that zero is sharp. The strongest peak of energy loss can lie far higher. Over 8 eV ε₁ often grazes zero, so the plasmon can be many eV wide, and another zero could have counted. Its energy hasn't been tested against measurement."], "values": {"unscreened_plasma_energy_of_free_electrons_eV": 7.7, "polarisation_of_plasmon_and_onset": "none, as they are those of the mean ε", "lowest_plasmon_eV": 22.42, "interband_onset_eV": null, "reflectance_percent": {"450 nm": 51, "550 nm": 55, "633 nm": 69, "650 nm": 73}, "permittivity_at_633_nm": {"ε1": -8.5, "ε2": 6.7}, "interband_ε2": {"0.5 eV": 24, "0.75 eV": 9.1, "1 eV": 5.5, "1.25 eV": 5.6, "1.5 eV": 6.9, "2 eV": 6.3, "3 eV": 7.8, "5 eV": 4.4}, "plasmonic_quality_−ε1/ε2_at_633_nm": 1.3, "colour_CIELAB": {"L*": 80, "a*": 5, "b*": 6, "C*": 8}, "sunlight_absorbed_by_an_opaque_piece_percent": 24, "daylight_through_a_10_nm_film_percent": 41, "width_of_hyperbolic_range_eV": 0.0, "absorption_of_a_small_sphere_in_water_um2_per_um3": {"400 to 700 nm": 28, "700 to 1350 nm": 2.4}, "mean_interband_ε2_from_800_to_2500_nm": 8.4}, "structure": {"cell": {"a": 5.758, "c": 9.695}, "sites": [["Pd", "1a", 0, 0, 0], ["Au", "1b", 0, 0, 0.5], ["Au", "2h", "1/3", "2/3", 0.2499], ["Au", "3j", 0.4997, 0.5003, 0], ["Au", "3k", 0.5004, 0.4996, 0.5], ["Au", "6n", 0.8342, 0.1658, 0.247]], "relaxed_in": "r²SCAN", "starting_structure": "a calculated one from the Alexandria database"}, "ground_state": {"method": "r²SCAN", "program": "dft", "energy_above_hull_meV_per_atom": 9, "magnetic_order": "none"}, "notes_on_the_results": {"notes": ["The mean ε₁ first rises through zero at 5.06 eV, but with an ε₂ of 4.4 that is too damped to count as a plasmon. With such a loss a zero counts only if its width is under a fifth of its energy, and this one's width is 4.74 eV. The lowest zero that is sharp, or has little loss, is the plasmon at 22.42 eV.", "Up to 8 eV, the mean ε₂ of the transitions between bands has a local peak of 9.0 at 2.4 eV. It is already over 1 at 0.3 eV, the lowest energy that is looked at, so no onset is given. A clear window, in which it stays under 1 just above the plasmon, is looked for only where the plasmon lies under 5 eV.", "At 633 nm, depending on the polarisation, it reflects 71% across c and 66% along c, a contrast of 5 points.", "The absorption of a small sphere of it in water has no strong, clear peak between 0.5 and 5 eV, but rises to 76 μm² per μm³ by 5 eV. The sphere's plasmon needs ε₁ near −3.5 and a small ε₂.", "From 4.96 eV to 5.43 eV, ε₁ is negative for one polarisation and positive for another. But to count as hyperbolic it has to be larger in size than ε₂ in both, and no such range is 0.05 eV wide. Within that stretch it comes nearest at 5.13 eV, where ε is 0.32 + 4.5i across c and −0.29 + 4.3i along c."]}, "run_times": {"this_property": ["r²SCAN single point with independent-particle optics (16 atoms, 320 k-points, 240 bands, k·p interpolation between the k-points): 3.5 min on 4 vCPUs (AMD EPYC)."]}}